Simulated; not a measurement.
{"formula": "CsPtNpS3", "space_group": "Cmcm", "property": "Mössbauer parameters", "of": {"nucleus": "237Np"}, "method": {"name": "r²SCAN+rVV10", "program": "dft", "known_error": "In our tests its isomer shifts missed 6 measured ones by 6 mm/s on average, of a range of 92."}, "notes": ["The parameters are for atoms at rest. They are calculated with harder PAW data than usual. Velocities are for the γ ray of 59.54 keV. The coupling is eQVzz, for the ground level's tabulated quadrupole moment Q of +3886 mb (Stone, IAEA, INDC(NDS)-0833, 2021).", "The isomer shift is against NpAl₂, from the density at the nucleus by a straight line that is fitted to the measured shifts of 6 sites. So few sites, of which only one is in a metal, make the known error itself unsure. The one of Np(VI) was missed by 16 mm/s when it was left out of the fit. We haven't compared this nucleus's calculated couplings with measured ones.", "Spin–orbit coupling is left out, which can move the gradients at and beside Pt and Np. In our tests it moved some heavy elements' by next to nothing, and Bi's in Bi₂Se₃ by over half.", "The gradients are those of the magnetic state, whose order, uneven filling of the orbitals or slight distortion can give a site a gradient or an asymmetry that the structure's symmetry forbids.", "The remaining notes are on the crystal's structure and ground state.", "A partly filled 5f shell has several states in r²SCAN, and a calculation can end in one that is up to 0.1 eV per atom above the lowest, with another gap and another ranking of the magnetic orders.", "The ground state's moments on neptunium are the spins alone, without the orbital moments that spin–orbit coupling brings. The real moments on neptunium, and their order, may be quite different, or they may vanish.", "r²SCAN puts the filled 5f levels of neptunium too high and the empty ones too low, which can close a gap, and then makes its magnetic order unreliable.", "r²SCAN+rVV10 can give a metal moments that are too large, or that the real one lacks, and can choose the wrong order."], "caution": "The crystal's structure or ground state is in some doubt; see the notes after the results.", "values": {"sites": {"Np": {"isomer_shift_mm_per_s": 2, "quadrupole_coupling_mm_per_s": null}}}, "structure": {"cell": {"a": 3.871, "b": 15.357, "c": 10.334}, "sites": [["Cs", "4c", 0, 0.2589, 0.25], ["Pt", "4c", 0, 0.5355, 0.25], ["Np", "4a", 0, 0, 0], ["S", "4c", 0, 0.9475, 0.25], ["S", "8f", 0, 0.3802, 0.5503]], "relaxed_in": "r²SCAN+rVV10", "starting_structure": "a calculated one from the Alexandria database"}, "ground_state": {"method": "r²SCAN+rVV10", "program": "dft", "energy_above_hull_meV_per_atom": 84, "magnetic_order": "ferromagnetic", "kind_of_order_is_decided_in_this_method": false}, "notes_on_the_results": {"notes": ["At Np the calculation gives a quadrupole coupling eQVzz of −12.97 mm/s, from Vzz = −6.63 along a and η = 0.72, with Vzz in 10²¹ V/m².", "No quadrupole coupling is given as a value, since the f shell may be partly filled, and this calculation can't be relied on for which of its orbitals are filled.", "No hyperfine field is given, since at Np it usually comes mostly from the 5f electrons' orbital moment, which needs spin–orbit coupling.", "The remaining notes are on the crystal's structure and ground state.", "The magnetic order is undecided, since the lowest states are too close to rank with confidence.", "Spin–orbit coupling takes the ground state's density of states at the Fermi level from 0.31 to 0.38 per eV per atom."]}, "run_times": {"this_property": ["r²SCAN+rVV10 single point with electric field gradients, 2 runs (12 atoms, spin-polarised, 800 eV cutoff): 4.8 min (375 k-points) and 8.9 min (648 k-points) on 16 vCPUs (Intel Xeon)."]}}